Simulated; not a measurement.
{"formula": "Cu2P2O7", "space_group": "C2/m", "property": "magnetic ground state among collinear orders", "method": {"name": "r²SCAN", "program": "dft", "known_error": "On insulators without a U in our tests, it told rightly whether a magnet has a net moment or is an antiferromagnet in 124 of 135, missed measured ordered moments by 0.4 μB on average, and gave an order to 9 of 22 that really have none. Its competing phases and elements may have used any of our builds. Put on one zero, their energies agreed within 0.13 meV per atom in nine of ten, but about one magnetic run in fifty ended in another state."}, "notes": ["The moments are spins alone, and a site's is that within a sphere whose radius is about 0.4 of its atom's shortest bond.", "A label such as O3 counts that element's sites, in the structure's order."], "caution": "Some of these results are doubtful; see the notes after them.", "structure": {"cell": {"a": 6.947, "b": 8.122, "c": 4.576, "beta": 110.08}, "sites": [["Cu", "4g", 0, 0.3118, 0], ["P", "4i", 0.199, 0, 0.4085], ["O", "2c", 0, 0, 0.5], ["O", "4i", 0.3786, 0, 0.7224], ["O", "8j", 0.2018, 0.1551, 0.2275]], "relaxed_in": "r²SCAN", "starting_structure": "a calculated one from the Open Quantum Materials Database"}, "values": {"magnetic_order": "antiferromagnetic", "kind_of_order_is_decided_in_this_method": true, "net_moment_μB_per_formula_unit": 0.0, "site_moments_μB": {"Cu": [0.71, -0.71], "O3": [0.04, -0.04]}, "list_of_orders": [{"order": "the ground state's order (spins opposed in all of the Cu–Cu pairs at 3.04 Å, none at 3.61 Å and none at 4.58 Å)", "energy_meV_per_magnetic_atom": -20}, {"order": "spins opposed in all of the Cu–Cu pairs at 3.04 Å, all at 3.61 Å and all at 4.58 Å", "energy_meV_per_magnetic_atom": -19.9}, {"order": "spins opposed in all of the Cu–Cu pairs at 3.04 Å, none at 3.61 Å and all at 4.58 Å", "energy_meV_per_magnetic_atom": -11.2}, {"order": "spins opposed in all of the Cu–Cu pairs at 3.04 Å, all at 3.61 Å and none at 4.58 Å", "energy_meV_per_magnetic_atom": -10.5}, {"order": "parallel spins", "energy_meV_per_magnetic_atom": 0}]}, "ground_state": {"method": "r²SCAN", "program": "dft", "energy_above_hull_meV_per_atom": 0}, "notes_on_the_results": {"notes": ["By their coarse meshes of k-points, the list's energies can be several meV off.", "The crystal's relaxation began in space group P1 with 11 atoms in the primitive cell, and ended within 0.03 Å of the higher symmetry of space group C2/m.", "Spins are opposed in all of the Cu–Cu pairs at 3.06 Å and in none at 3.62 Å. The spins form alternating (011) layers, 1.9 Å apart.", "This is the lowest state found from 13 collinear starts. The list's distances and energies, per Cu, are from rougher runs with fewer k-points, on the structure relaxed from parallel spins. With the two compared states relaxed and with the full k-points, this state lies 21 meV per Cu below parallel spins. The list leaves out further states, from −10.3 up.", "Without a U, the gap in r²SCAN of a compound with moments on an open d shell can be several times too narrow."]}}